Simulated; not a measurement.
{"formula": "La4Fe", "space_group": "Fdd2", "property": "a calculation that gave no result", "of": {"calculation": "the spins' linear response", "settings": {"transition": "Curie", "functional": "r2SCAN"}}, "method": {"name": "the spins' linear response, for the crystal as relaxed in r²SCAN", "program": "dft"}, "notes": ["The remaining notes are on the crystal's structure and ground state.", "r²SCAN puts the magnetic metals Cr, Fe and Co too low in energy beside many of their compounds, so one that has been made can seem unstable, most of all where that element is among its competing phases."], "caution": "The crystal's structure or ground state is in some doubt; see the notes after the results.", "structure": {"cell": {"a": 13.012, "b": 13.633, "c": 7.788}, "sites": [["La", "16b", 0.103, 0.0784, 0], ["La", "16b", 0.1143, 0.0771, 0.5151], ["Fe", "8a", 0, 0, 0.6948]], "relaxed_in": "r²SCAN", "starting_structure": "a calculated one from the Alexandria database"}, "ground_state": {"method": "r²SCAN", "program": "dft", "energy_above_hull_meV_per_atom": 147, "magnetic_order": "ferromagnetic"}, "notes_on_the_results": {"notes": ["The calculation in r²SCAN gave no ordering temperature. In this calculation the moments die, so there is nothing to couple.", "The remaining notes are on the crystal's structure and ground state.", "DFT often gives a metal weak moments that the real one lacks, so this one's may not be real."]}, "run_times": {"this_calculation": ["r²SCAN single point (10 atoms, 45 k-points, spin-polarised, light settings): 67 s on 4 vCPUs (AMD EPYC)."]}}